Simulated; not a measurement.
{"formula": "PtHg2", "space_group": "P4/mmm", "property": "relaxed structure and ground state", "method": {"name": "AM05", "program": "VASP 6.6.1", "in_general": "The crystal is relaxed with density functional theory in VASP, a plane-wave PAW code, using AM05, a GGA functional, with spin. DFT starts from a learned potential's guess (PET-MAD or PET-OMat) where that lies near the starting structure, and from the starting structure too where the guess goes far. A few collinear magnetic orders are tried wherever a moment survives, and the relaxation keeps the starting symmetry unless such an order lowers it. All this is at 0 K, for perfectly ordered crystals, without zero-point energy, spin–orbit coupling, a Hubbard U or long-range dispersion forces. VASP gives the energies, forces and stresses, and our own optimiser moves the atoms and the cell, with the stress corrected for the finite cutoff."}, "values": {"volume_Å3_per_atom": 21.82, "density_g_per_cm3": 15.12, "formation_energy_eV_per_atom": -0.11, "band_gap_eV": 0.0, "magnetic_order": "none"}, "structure": {"cell": {"a": 4.734, "c": 2.922}, "sites": [["Pt", "1a", 0, 0, 0], ["Hg", "2e", 0, 0.5, 0.5]], "relaxed_in": "AM05", "starting_structure": "a measured one from the Crystallography Open Database", "before_relaxation": {"space_group": "P4/mmm", "cell": {"a": 4.687, "c": 2.913}, "sites": [["Pt", "1a", 0, 0, 0], ["Hg", "2e", 0, 0.5, 0.5]]}}, "measured": ["Measured at an unlisted temperature: a = 4.687 Å and c = 2.913 Å (Monatshefte für Chemie 84, 211, 1953; COD 1523216). The relaxed volume is 2.3% larger."], "notes_on_the_results": {"notes": ["Relaxed PtHg₂: space group P4/mmm, 3 atoms in the primitive cell, 21.82 Å³ per atom, 15.12 g/cm³", "Neighbours: Pt has 8 Hg at 2.78 Å and 2 Pt at 2.92 Å. Hg has 4 Pt at 2.78 Å and 6 Hg (2 at 2.92 and 4 at 3.35 Å).", "Formation energy: −0.110 eV per atom, from fcc Pt (space group Fm-3m) and solid Hg (space group R-3m).", "Magnetism: no moments. No lower state came from starting with parallel spins.", "Band gap (AM05): none, so it is a metal. The density of states at the Fermi level, averaged over about 0.1 eV, is 0.31 per eV per atom."]}, "run_times": {"this_calculation": ["VASP, AM05 single point, 3 runs (3 atoms, light settings): from 12 s (350 k-points) to 29 s (350 k-points, spin-polarised) on 16 vCPUs (AMD EPYC), summing to 57 s.", "The learned potential PET-OMat, finite-difference Hessian to precondition DFT's relaxation, 2 runs (3 atoms): 10 s each on 4 vCPUs (Intel Xeon).", "VASP, AM05 relaxation, 2 runs (3 atoms, 3 steps): 51 s (300 k-points) and 84 s (1,664 k-points) on 16 vCPUs (AMD EPYC).", "VASP, AM05 single point with band energies (3 atoms, 648 k-points, bands at 165 k-points): 30 s on 16 vCPUs (AMD EPYC).", "Together these used 61 vCPU-minutes."]}}